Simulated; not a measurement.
{"material": "amorphous SiO₂/largely crystalline HfO₂ with an oxide layer of 75% Ga and 25% C", "family": "dipole layers between amorphous silica and largely crystalline hafnia", "design": {"dopant": "C", "codopant": "Ga", "share": 75}, "added_cations_1e14_per_cm2": {"C": 1.81, "Ga": 5.44}, "method": "Learned potentials made this structure. NEP89 quenched the two films, and PET-MAD relaxed them, and then, with every mass set to 25 u, melted the middle of the stack at 5000 K, held it at 3200 K for 4.5 ps, cooled it to 1400 K in 9 ps and then to 100 K, and relaxed it. r²SCAN at 500 eV (PAW, Γ point, dipole correction) then relaxed it for up to 12 steps, towards 0.12 eV/Å. Atoms tagged 0 stayed where the potentials put them, and those tagged 2 moved as one body. The undoped stacks' and crystalline oxides' values were calculated beforehand in the DFT code, with the same PAW files. A threshold shift is the vacuum step of a blank, which is the same stack with a layer of HfO₂, less this stack's. In trials with C alone, no chain of bonds joined the silica to the hafnia in 12 of 16 cells. The shift of such a cell is that of two separate faces with the oxide between them, and not of a bonded gate stack. About half of the carbon was free CO₂.", "check_against_measurements": "This method missed its check: for six elements, differences between mean shifts were 0.32 V off, where 0.25 was allowed and predicting no change gives 0.44. That supports a large change's direction, and not its size. The other quantities are unchecked. No measured shift was compared for C. No measured shift was compared for Ga.", "limits": "There is no silicon channel, gate metal or fixed charge, and the layer was put at the interface by hand. The potentials have no explicit long-range electrostatics. PET-MAD's energies favour large dipoles more than r²SCAN's do, so it probably exaggerates differences between layers. The slab's free faces can set its gap. The melt's height is fixed by an assumed volume for each oxide, which the added thickness mostly repeats.", "note": "This is one small glass. Its step scatters from glass to glass by 0.6 to 1.2 V, depending on the layer, so only the mean of many is a prediction. A state's shares are as the DFT code divides it among the atoms, and another division would give other shares.", "zero_of_the_shifts": "The blank only adds HfO₂ to HfO₂, which should shift nothing, yet its vacuum step lies 0.26 ± 0.05 V from that of the stack with no layer, for an unknown cause. So the zero of these shifts is unsure by about that much, and those from the blank were mostly more negative than the measured ones.", "threshold_shift_of_all_cells_V": {"mean": 0.051, "standard_error": 0.082, "cells": 126, "mean_from_the_stack_with_no_layer": 0.314}, "r2SCAN": {"vacuum_step_hafnia_less_silica_eV": -1.796, "slab_gap_eV": 3.08, "highest_filled_state_shares": {"Si": 0.0, "O": 0.94, "Hf": 0.01, "Ga": 0.01, "C": 0.04}, "lowest_empty_state_shares": {"Si": 0.0, "O": 0.4, "Hf": 0.59, "Ga": 0.01, "C": 0.0}, "threshold_shift_V": -0.037, "largest_force_left_eV_per_angstrom": 0.061, "dopants": {"C": {"effective_coordination_number": 2.29, "oxygen_bond_angstrom": 1.213, "share_of_its_oxygens_on_Si": 0.0, "share_of_its_oxygens_on_Hf": 0.2}, "Ga": {"effective_coordination_number": 4.08, "oxygen_bond_angstrom": 1.873, "share_of_its_oxygens_on_Si": 0.35, "share_of_its_oxygens_on_Hf": 0.55}}, "Si_O_Si_bridges": 42, "oxygens_on_one_Si": 12, "O_O_bonds": 0}, "structure_from_the_learned_potentials": {"cell_angstrom": [10.5, 10.5, 29.0], "elements": "Si O O O O Si O Si O O O O O O O O Si O O O O Si Si O Si Si Si Si O O O O O O O O O Si O O O Si Si O O O Si O Si Si Si Si O O Si O O O O O O O Si Si O O Si Si O Si O O Hf O O O Hf O O Hf O Hf Hf Hf O O O Hf Hf Hf O O O O O O O O O O O Hf O Hf Hf O O O Hf Hf O Hf O Hf O O O O O Hf Hf O O O O O Hf O O O O Hf Hf O Hf O O O O O O O Hf Hf O O Ga C Ga O O O Ga O Ga O O O O C O O O Ga Ga", "tags": "111110011001101000000000011101110111111111001001100110110110101100000001212111111121211212121212122122221121111111212222212221112212211122221222111111111111111111111", "positions_angstrom": [[2.92, 9.345, 11.654], [4.239, 0.982, 17.752], [7.261, 2.324, 13.164], [2.69, 7.741, 11.348], [3.832, 10.084, 10.458], [8.188, 0.898, 6.786], [1.486, 5.811, 5.137], [6.052, 3.452, 13.018], [0.277, 7.773, 10.493], [5.612, 6.841, 7.133], [10.018, 4.666, 8.396], [8.164, 3.295, 9.85], [2.41, 4.635, 14.044], [2.063, 1.444, 7.757], [9.015, 9.458, 10.283], [3.98, 1.221, 5.808], [5.26, 0.381, 6.379], [0.76, 6.857, 7.452], [5.217, 0.581, 7.979], [10.128, 4.132, 5.89], [8.543, 2.496, 7.112], [6.962, 6.324, 7.932], [1.515, 7.2, 6.046], [6.756, 0.891, 5.974], [4.861, 9.972, 9.087], [1.428, 6.747, 10.964], [9.579, 2.554, 10.233], [8.853, 2.201, 12.982], [9.312, 0.175, 5.811], [6.41, 4.286, 11.646], [8.747, 5.434, 11.228], [1.852, 7.31, 14.404], [3.102, 7.544, 6.26], [3.636, 9.658, 13.07], [4.596, 2.817, 12.904], [1.1, 9.662, 12.175], [6.309, 9.486, 9.724], [4.742, 1.669, 16.358], [1.196, 10.249, 9.97], [10.304, 1.715, 9.065], [6.73, 5.53, 9.352], [4.359, 9.696, 14.538], [1.259, 4.335, 5.85], [4.125, 8.691, 8.394], [1.703, 5.803, 9.668], [7.865, 5.227, 7.066], [2.407, 1.551, 6.126], [0.733, 5.807, 12.106], [10.069, 4.694, 11.874], [0.943, 5.465, 8.273], [9.067, 4.085, 7.145], [7.814, 9.192, 9.143], [5.594, 8.669, 14.677], [0.387, 9.993, 7.676], [0.08, 9.327, 10.771], [9.538, 3.707, 13.069], [1.448, 0.438, 5.43], [9.25, 1.584, 11.5], [6.419, 6.087, 16.78], [7.754, 7.709, 8.364], [0.152, 3.645, 10.769], [8.077, 10.421, 8.131], [7.484, 4.66, 10.514], [2.443, 5.911, 14.986], [0.643, 8.482, 5.493], [5.111, 9.277, 6.054], [0.287, 9.986, 6.052], [4.492, 8.036, 6.938], [2.027, 2.975, 5.393], [0.948, 0.635, 8.677], [1.867, 4.512, 7.353], [4.078, 6.075, 15.467], [8.483, 9.696, 22.325], [6.118, 6.382, 19.741], [4.602, 9.689, 23.811], [3.831, 2.683, 20.036], [7.901, 2.66, 18.11], [9.51, 1.062, 13.955], [0.488, 9.876, 15.236], [5.102, 7.688, 16.341], [6.043, 9.625, 20.102], [4.926, 8.006, 19.657], [0.648, 0.934, 23.422], [10.314, 0.924, 19.822], [7.368, 0.947, 22.042], [1.512, 4.194, 18.551], [10.383, 4.153, 15.787], [5.899, 0.942, 23.435], [7.678, 6.015, 18.456], [3.24, 6.18, 22.331], [0.757, 9.544, 20.007], [1.793, 9.682, 23.849], [8.812, 6.138, 20.249], [4.602, 6.184, 23.813], [3.542, 6.197, 20.202], [1.794, 6.179, 23.85], [8.821, 2.72, 20.104], [7.047, 6.196, 23.863], [1.797, 2.681, 23.849], [0.771, 6.34, 19.587], [4.652, 4.44, 21.848], [0.65, 7.933, 23.426], [4.648, 0.937, 21.85], [0.649, 4.432, 23.425], [2.343, 6.085, 18.267], [3.823, 7.546, 17.996], [4.605, 2.692, 23.804], [4.81, 0.655, 15.088], [5.302, 4.473, 16.126], [10.038, 7.93, 19.759], [6.593, 4.102, 18.818], [4.963, 0.763, 19.672], [9.031, 4.522, 18.194], [10.303, 4.399, 19.772], [9.895, 0.946, 21.838], [0.848, 2.637, 20.314], [9.899, 7.941, 21.842], [4.652, 7.932, 21.853], [9.852, 9.696, 23.796], [5.899, 4.442, 23.437], [8.485, 6.196, 22.331], [3.508, 9.687, 19.936], [7.37, 7.944, 22.045], [7.048, 2.693, 23.857], [7.045, 9.693, 23.854], [8.649, 7.844, 18.299], [4.905, 4.649, 19.731], [9.21, 0.964, 18.193], [2.121, 0.932, 22.034], [9.854, 6.19, 23.804], [6.066, 8.597, 17.866], [8.483, 2.696, 22.326], [3.238, 9.683, 22.332], [8.778, 9.724, 20.171], [7.666, 9.799, 18.361], [1.576, 0.959, 18.52], [9.897, 4.444, 21.842], [2.126, 7.931, 22.041], [7.37, 4.449, 22.047], [2.122, 4.432, 22.036], [6.715, 1.166, 18.853], [9.856, 2.692, 23.798], [5.901, 7.939, 23.44], [3.238, 2.684, 22.327], [6.086, 2.577, 16.686], [1.339, 8.366, 17.666], [3.094, 2.95, 13.943], [10.032, 3.035, 16.018], [9.515, 0.567, 15.951], [4.042, 4.767, 17.966], [8.707, 2.681, 16.205], [2.047, 1.602, 13.419], [1.592, 8.502, 15.788], [3.814, 2.913, 15.776], [0.803, 0.421, 13.732], [0.296, 1.961, 16.111], [9.051, 8.302, 13.249], [9.166, 7.125, 15.244], [3.411, 9.087, 15.757], [9.104, 7.715, 14.25], [8.121, 10.047, 16.452], [1.746, 5.911, 16.452], [6.102, 4.38, 14.354], [2.085, 9.696, 18.704], [2.23, 2.599, 19.004]]}, "structure_after_r2SCAN": {"cell_angstrom": [10.5, 10.5, 29.0], "elements": "Si O O O O Si O Si O O O O O O O O Si O O O O Si Si O Si Si Si Si O O O O O O O O O Si O O O Si Si O O O Si O Si Si Si Si O O Si O O O O O O O Si Si O O Si Si O Si O O Hf O O O Hf O O Hf O Hf Hf Hf O O O Hf Hf Hf O O O O O O O O O O O Hf O Hf Hf O O O Hf Hf O Hf O Hf O O O O O Hf Hf O O O O O Hf O O O O Hf Hf O Hf O O O O O O O Hf Hf O O Ga C Ga O O O Ga O Ga O O O O C O O O Ga Ga", "tags": "111110011001101000000000011101110111111111001001100110110110101100000001212111111121211212121212122122221121111111212222212221112212211122221222111111111111111111111", "positions_angstrom": [[2.913, 9.298, 11.591], [4.424, 0.86, 17.557], [7.31, 2.165, 13.022], [2.707, 7.696, 11.282], [3.81, 10.087, 10.425], [8.188, 0.898, 6.786], [1.486, 5.811, 5.137], [6.111, 3.282, 12.858], [0.285, 7.739, 10.445], [5.612, 6.841, 7.133], [10.018, 4.666, 8.396], [8.197, 3.28, 9.772], [2.564, 4.548, 13.814], [2.063, 1.444, 7.757], [9.015, 9.429, 10.272], [3.98, 1.221, 5.808], [5.26, 0.381, 6.379], [0.76, 6.857, 7.452], [5.217, 0.581, 7.979], [10.128, 4.132, 5.89], [8.543, 2.496, 7.112], [6.962, 6.324, 7.932], [1.515, 7.2, 6.046], [6.756, 0.891, 5.974], [4.861, 9.972, 9.087], [1.428, 6.713, 10.946], [9.608, 2.547, 10.166], [8.906, 2.094, 12.88], [9.312, 0.175, 5.811], [6.409, 4.156, 11.516], [8.737, 5.391, 11.207], [2.023, 7.218, 14.24], [3.102, 7.544, 6.26], [3.662, 9.582, 12.99], [4.669, 2.627, 12.749], [1.133, 9.579, 12.129], [6.306, 9.478, 9.717], [4.899, 1.553, 16.157], [1.17, 10.256, 9.971], [10.313, 1.732, 8.984], [6.732, 5.525, 9.338], [4.48, 9.585, 14.388], [1.259, 4.335, 5.85], [4.125, 8.691, 8.394], [1.71, 5.765, 9.663], [7.865, 5.227, 7.066], [2.407, 1.551, 6.126], [0.704, 5.793, 12.091], [10.066, 4.654, 11.842], [0.943, 5.465, 8.273], [9.067, 4.085, 7.145], [7.811, 9.189, 9.137], [5.709, 8.543, 14.465], [0.387, 9.993, 7.676], [0.078, 9.288, 10.738], [9.532, 3.62, 12.996], [1.448, 0.438, 5.43], [9.312, 1.524, 11.392], [6.6, 5.945, 16.568], [7.754, 7.709, 8.364], [0.169, 3.634, 10.727], [8.077, 10.421, 8.131], [7.501, 4.62, 10.45], [2.604, 5.8, 14.785], [0.643, 8.482, 5.493], [5.111, 9.277, 6.054], [0.287, 9.986, 6.052], [4.492, 8.036, 6.938], [2.027, 2.975, 5.393], [0.948, 0.635, 8.677], [1.867, 4.512, 7.353], [4.238, 5.941, 15.273], [8.729, 9.535, 22.083], [6.34, 6.227, 19.508], [4.848, 9.528, 23.569], [4.046, 2.528, 19.812], [8.092, 2.512, 17.887], [9.589, 0.952, 13.829], [0.624, 9.782, 15.124], [5.271, 7.545, 16.124], [6.266, 9.463, 19.863], [5.141, 7.844, 19.427], [0.895, 0.774, 23.18], [10.54, 0.757, 19.578], [7.614, 0.786, 21.8], [1.725, 4.025, 18.318], [10.524, 4.06, 15.509], [6.146, 0.781, 23.193], [7.895, 5.871, 18.22], [3.486, 6.019, 22.089], [0.998, 9.393, 19.808], [2.04, 9.521, 23.607], [9.036, 5.989, 20.001], [4.849, 6.023, 23.571], [3.77, 6.04, 19.973], [2.041, 6.018, 23.608], [9.039, 2.551, 19.858], [7.294, 6.035, 23.621], [2.044, 2.52, 23.607], [0.99, 6.167, 19.379], [4.899, 4.279, 21.606], [0.897, 7.772, 23.184], [4.895, 0.776, 21.608], [0.896, 4.271, 23.183], [2.542, 5.921, 18.046], [4.002, 7.402, 17.784], [4.852, 2.531, 23.562], [4.972, 0.535, 14.905], [5.47, 4.343, 15.944], [10.285, 7.78, 19.502], [6.802, 3.959, 18.577], [5.182, 0.608, 19.451], [9.243, 4.37, 17.962], [10.522, 4.238, 19.53], [10.142, 0.786, 21.596], [1.067, 2.47, 20.072], [10.146, 7.78, 21.6], [4.899, 7.771, 21.611], [10.099, 9.535, 23.554], [6.145, 4.281, 23.195], [8.732, 6.035, 22.089], [3.732, 9.532, 19.708], [7.617, 7.783, 21.803], [7.295, 2.532, 23.615], [7.291, 9.532, 23.612], [8.871, 7.698, 18.06], [5.129, 4.501, 19.507], [9.449, 0.802, 17.922], [2.368, 0.771, 21.792], [10.1, 6.029, 23.562], [6.264, 8.421, 17.646], [8.73, 2.536, 22.084], [3.485, 9.522, 22.09], [9.015, 9.578, 19.921], [7.849, 9.623, 18.142], [1.79, 0.788, 18.283], [10.143, 4.283, 21.6], [2.372, 7.77, 21.799], [7.616, 4.288, 21.805], [2.368, 4.271, 21.794], [6.931, 1.016, 18.642], [10.102, 2.531, 23.556], [6.148, 7.778, 23.198], [3.484, 2.523, 22.085], [6.248, 2.445, 16.476], [1.492, 8.203, 17.492], [3.182, 2.837, 13.775], [10.215, 2.937, 15.774], [9.658, 0.478, 15.831], [4.24, 4.621, 17.764], [8.89, 2.558, 15.994], [2.094, 1.542, 13.215], [1.74, 8.393, 15.617], [3.946, 2.788, 15.602], [0.888, 0.361, 13.633], [0.488, 1.878, 15.872], [9.049, 8.405, 13.026], [9.132, 7.145, 14.974], [3.567, 8.98, 15.636], [9.088, 7.781, 14.006], [8.213, 9.96, 16.237], [1.91, 5.755, 16.248], [6.198, 4.243, 14.163], [2.312, 9.533, 18.481], [2.456, 2.428, 18.761]]}, "run_times": ["melt and quench of 2 cells with the learned potential PET-MAD, 64 runs (165 atoms): 2,053 to 5,381 s each on 4 vCPUs (AMD EPYC, Intel Xeon).", "r²SCAN relaxation, 126 runs (165 atoms): 139 to 1,157 s each on 16 vCPUs (AMD EPYC, Intel Xeon).", "HSE06 single point, 4 runs (165 atoms): 400 to 751 s each on 16 vCPUs (AMD EPYC, Intel Xeon)."]}